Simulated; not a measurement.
{"formula": "DyGaO3", "space_group": "Pnma", "property": "band gap", "method": {"name": "HSE06, without phonons or spin–orbit coupling", "program": "our DFT code"}, "notes": ["Real 4f levels can lie within the gap, and absorb light below it.", "The remaining notes are on the crystal's structure and ground state.", "Dy is calculated as trivalent, with its 4f electrons held in the core, so their moment and levels are left out. Its PAW file is pslibrary's, regenerated with an added f projector that was set by agreement with VASP."], "caution": "The crystal's structure or ground state is in some doubt; see the notes after the results.", "structure": {"cell": {"a": 5.532, "b": 7.537, "c": 5.244}, "sites": [["Dy", "4c", 0.0678, 0.25, 0.4814], ["Ga", "4a", 0, 0, 0], ["O", "4c", 0.4657, 0.25, 0.6061], ["O", "8d", 0.1969, 0.5545, 0.6953]], "relaxed_in": "r²SCAN", "starting_structure": "a calculated one from the Materials Project"}, "values": {"band_gap_eV": 5.8, "gap_type": "direct", "valence_top_at": "Γ", "conduction_bottom_at": "Γ", "least_direct_gap_eV": 5.8}, "ground_state": {"method": "r²SCAN", "program": "our DFT code", "energy_above_hull_meV_per_atom": 25, "band_gap_eV": 4.78, "magnetic_order_without_4f_moments": "none"}, "notes_on_the_results": {"notes": ["The remaining notes are on the crystal's structure and ground state.", "Learned potentials relaxed some other structures of this formula and put them higher, and DFT didn't calculate them, so one may still be lower."], "on_the_method": {"known_error": "In our tests on crystals other than halides to which it gave 4 to 6 eV, HSE06 missed 14 measured band gaps by 0.4 eV on average, nearly always too narrow, and 28 edges of absorption by as much, either way."}}, "run_times": {"this_property": ["Our DFT code, HSE06 single point with band energies (20 atoms, 24 k-points, bands at 5 k-points): 89 s on 16 vCPUs (AMD EPYC)."]}}